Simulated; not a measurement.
{"conductor": "TiSi2 (C54)", "space_group": "Fddd (70)", "shape": "a free-standing wire along [100]", "atoms_in_the_bare_cut's_repeat": "Ti8Si16", "nominal_diameter_nm_at_r²SCAN's_lattice": 0.95, "series": ["The wires of TiSi2 (C54) along [100]"], "about": "The ballistic conductance counts the channels that are open along the current, with the atoms at rest. It's the most that this perfect periodic structure could pass, with ideal contacts, and isn't a resistivity: a real line conducts far less once it's longer than a mean free path, and roughness can scatter its surface's states most.", "method": "Plane-wave PAW DFT in VASP, in r²SCAN, PBEsol and RPBE, at 450 eV, with the datasets Si and Ti_pv, about 11 Å of vacuum and no dipole correction. The structure is r²SCAN's, and in PBEsol and RPBE it's scaled evenly to that method's own bulk volume, without being relaxed again. The self-consistent run, which gives the work function, has a Gaussian smearing of 0.06 eV, and k-points that span 60 Å or more. In its fixed potential we took the bands and their slopes at 42 k-points in r²SCAN, on a mesh that is 3 times as fine near the Fermi level. Our own script then continued each level linearly across its cell of that mesh, found the chemical potential at 300 K, and averaged the number of open channels over the electrons' energies. The bulk's values are calculated likewise, along the same direction. The nominal diameter and cross-section are those of a cylinder that holds the conductor's atoms at the bulk's mean volume for an atom. The excess energy is at 0 K, over as much of the bulk crystal as its atoms make. 1 fΩ m² is 10⁻¹⁵ Ω m², and one quantum is 77.5 µS.", "structure_found_by": "Of the round cuts of about this diameter through the crystal, we took the one that breaks the fewest bonds for its girth and keeps near the formula, by a count of bonds and not by DFT. It keeps r²SCAN's bulk lattice along its axis, in the shortest repeat. PBEsol relaxed all its atoms, both as cut and from a shaken start with no symmetry. The shaken one ended no lower, to within 8 meV, so r²SCAN then relaxed the other. Longer repeats and other packings weren't searched, so it needn't be the lowest form, and a real wire might reconstruct or break up. r²SCAN's relaxation has 0.1 eV of smearing, and k-points that span 40 Å or more. With those it also tried a start with parallel moments and one with mixed signs. The cell is 0.023 eV lower with moments, so it was relaxed again with them, and the other methods start from those. Each method's final run also started from larger moments, whose state is taken, with no further relaxation, if it's over 3 meV lower. r²SCAN was also searched again with its final run's settings, from parallel and mixed moments, and the lowest settled state is taken if it's over 3 meV lower, in that method alone and with no further relaxation. Another magnetic order may be lower still.", "tests": "Our sums gave free electrons' exact conductance within 1% in one, two and three dimensions, but they can miscount at a node or a small gap, usually upwards, unless the mesh there is very fine. Several metals' bulk conductances are within about 1% of those that a second code, our DFT code, gave by another method, and CoSi's and CuAl2's within 3%. A finer mesh moved most tested bulks' by at most about 1%. In six wires, of Cu, Ru, Mo, NiAl, CoSi and NbAs, a cutoff of 600 eV, 5 Å more vacuum or denser k-points in the self-consistent run moved r²SCAN's conductance by at most 1.3%, its excess energy by 0.2% and its work function by 0.09 eV (2%). Two other settings matter more. ", "lab_check": "The conductance hasn't been checked against measurements. The work functions missed our check, on 24 clean faces of ten elements, in films of 1.5 nm or more, against Derry, Kern and Worth's recommended values (as arXiv:1902.07811 quotes them). On average r²SCAN's were 0.28 eV (5.9%) off, PBEsol's 0.20 eV (4.2%) and RPBE's 0.41 eV (8.7%), mostly too low, where our mark was 5%. Their changes between faces were 38 to 43% off, against a mark of 35%, though about 89% had the right sign.", "doubts": ["Some of these results are doubtful; see the notes after them."], "results": {"r²SCAN": {"ballistic_conductance_along": {"[100]": {"in_quanta_of_2e2_over_h": 2.41, "per_area_of_the_cross_section_per_fOhm_m2": 0.266, "the_bulk's_per_fOhm_m2": 0.669, "over_the_bulk's": 0.398, "quanta_with_the_chemical_potential_shifted_by_eV": {"-0.2": 2.21, "-0.1": 1.79, "+0.1": 2.87, "+0.2": 3.35}, "percent_in_the_up_spin": 57, "conductivity_over_the_bulk's_if_all_states_had_one_lifetime": 0.13}}, "density_of_states_at_the_chemical_potential_per_eV_and_atom_of_the_conductor": 0.492, "the_bulk's_density_of_states": 0.356, "work_function_eV": 4.1, "excess_energy_eV_per_atom": 0.72, "excess_energy_per_nominal_surface_J_m2": 1.95, "moments_in_the_atoms'_spheres_muB": {"least": -0.09, "most": 0.42, "sum": 0.62}}, "PBEsol": {"lengths_scaled_by": 0.9958, "ballistic_conductance_along": {"[100]": {"in_quanta_of_2e2_over_h": 3.08, "per_area_of_the_cross_section_per_fOhm_m2": 0.343, "the_bulk's_per_fOhm_m2": 0.672, "over_the_bulk's": 0.51, "quanta_with_the_chemical_potential_shifted_by_eV": {"-0.2": 2.12, "-0.1": 2.07, "+0.1": 2.64, "+0.2": 3.3}, "conductivity_over_the_bulk's_if_all_states_had_one_lifetime": 0.142}}, "density_of_states_at_the_chemical_potential_per_eV_and_atom_of_the_conductor": 0.717, "the_bulk's_density_of_states": 0.38, "work_function_eV": 4.12, "excess_energy_eV_per_atom": 0.802, "excess_energy_per_nominal_surface_J_m2": 2.19, "moments_in_the_atoms'_spheres_muB": "none"}, "RPBE": {"lengths_scaled_by": 1.0101, "ballistic_conductance_along": {"[100]": {"in_quanta_of_2e2_over_h": 2.75, "per_area_of_the_cross_section_per_fOhm_m2": 0.297, "the_bulk's_per_fOhm_m2": 0.661, "over_the_bulk's": 0.449, "quanta_with_the_chemical_potential_shifted_by_eV": {"-0.2": 2.31, "-0.1": 1.82, "+0.1": 2.99, "+0.2": 3.12}, "percent_in_the_up_spin": 53, "conductivity_over_the_bulk's_if_all_states_had_one_lifetime": 0.132}}, "density_of_states_at_the_chemical_potential_per_eV_and_atom_of_the_conductor": 0.629, "the_bulk's_density_of_states": 0.397, "work_function_eV": 3.99, "excess_energy_eV_per_atom": 0.637, "excess_energy_per_nominal_surface_J_m2": 1.69, "moments_in_the_atoms'_spheres_muB": {"least": -0.02, "most": 0.18, "sum": 0.42}}}, "agreement_on_the_conductance_per_area": {"[100]": {"range_across_methods_as_percent_of_their_mean": 25, "it_is": "below the bulk's in every method"}}, "inside_the_wire": {"about": "In r²SCAN. The shares of the conductance along [100] weigh each state by its projections on the atoms' spheres, which favour d orbitals.", "a_bond_joins_atoms_of_the_ideal_cut_within_A": 3.06, "percent_of_the_bulk's_bonds_lost": 25, "mean_change_in_a_bond's_length_percent": 0.2, "widest_distance_across_between_nuclei_A": 8.1, "percent_of_atoms_that_lost_a_bond": 79, "percent_of_the_conductance_on_those": 91}, "structure_in_r²SCAN": {"repeat_A": [[4.7813, 0.0, 0.0]], "currents'_directions": {"[100]": [1.0, 0.0, 0.0]}, "atoms_A": [["Ti", 2.391, 5.025, 8.02], ["Si", 0.02, 3.7, 7.968], ["Si", -0.02, 6.35, 7.967], ["Si", 3.603, 4.401, 10.031], ["Si", 1.178, 5.65, 10.031], ["Ti", 1.231, 2.904, 10.083], ["Ti", 3.551, 7.147, 10.082], ["Si", 2.325, 2.319, 7.83], ["Si", 2.456, 7.731, 7.829], ["Si", 1.156, 4.429, 5.865], ["Si", 3.625, 5.621, 5.865], ["Ti", 3.689, 3.007, 5.826], ["Ti", 1.092, 7.043, 5.826], ["Ti", 0.0, 5.024, 12.166], ["Si", 3.359, 1.107, 9.662], ["Si", 1.422, 8.943, 9.662], ["Si", 2.625, 6.21, 12.444], ["Si", 2.156, 3.837, 12.448], ["Ti", 0.048, 8.885, 7.574], ["Ti", -0.048, 1.165, 7.573], ["Si", 1.354, 2.0, 5.571], ["Si", 3.428, 8.05, 5.571], ["Si", -1.051, 2.519, 11.495], ["Si", 1.05, 7.532, 11.497]], "their_moments_muB": [-0.08, -0.01, -0.01, 0.0, 0.0, 0.08, 0.08, -0.01, -0.01, -0.01, -0.01, -0.04, -0.04, 0.0, -0.02, -0.02, 0.0, 0.0, 0.42, 0.42, 0.0, 0.0, 0.0, 0.0]}, "notes_on_the_results": {"doubts": ["An atom moved by 1.2 Å from the ideal cut, so this has partly rebuilt itself, and may no longer have the named faces or the crystal's packing.", "It has moments in r²SCAN, unlike the bulk in these runs. r²SCAN tends to overestimate a metal's moments, so they may be too large or spurious.", "The methods differ by over half on the largest moment, which is part of their spread.", "Its moments gain only 23 meV, on few k-points, and weren't checked on denser ones, which removed some such gains in other wires."]}, "run_times": ["r²SCAN relaxation of a bulk crystal, in VASP, 2 runs (6 atoms): 101 to 345 s each on 16 vCPUs (AMD EPYC).", "r²SCAN bands of a bulk crystal, in VASP (6 atoms): 865 s on 32 vCPUs (AMD EPYC).", "PBEsol relaxation of a bulk crystal, in VASP, 2 runs (6 atoms): 52 to 232 s each on 16 vCPUs (AMD EPYC).", "PBEsol bands of a bulk crystal, in VASP (6 atoms): 338 s on 32 vCPUs (Intel Xeon).", "RPBE relaxation of a bulk crystal, in VASP, 2 runs (6 atoms): 48 to 154 s each on 16 vCPUs (AMD EPYC).", "RPBE bands of a bulk crystal, in VASP (6 atoms): 447 s on 32 vCPUs (AMD EPYC).", "PBEsol relaxation of a wire, in VASP, which ended unfinished (24 atoms): 985 s on 32 vCPUs (AMD EPYC).", "PBEsol relaxation of a wire, in VASP, 2 runs (24 atoms): 181 to 1,063 s each on 32 vCPUs (AMD EPYC).", "r²SCAN relaxation of a wire, in VASP, 2 runs (24 atoms): 397 to 877 s each on 32 vCPUs (AMD EPYC, Intel Xeon).", "r²SCAN single point of a wire, in VASP, 5 runs (24 atoms): 410 to 834 s each on 32 vCPUs (AMD EPYC, Intel Xeon).", "r²SCAN relaxation of a wire, in VASP, which ended unfinished (24 atoms): 875 s on 32 vCPUs (AMD EPYC).", "r²SCAN bands of a wire, in VASP (24 atoms): 2,279 s on 32 vCPUs (AMD EPYC).", "r²SCAN single point of a bulk crystal, in VASP (6 atoms): 610 s on 16 vCPUs (AMD EPYC).", "PBEsol bands of a wire, in VASP (24 atoms): 1,033 s on 32 vCPUs (AMD EPYC).", "PBEsol single point of a wire, in VASP (24 atoms): 270 s on 32 vCPUs (Intel Xeon).", "PBEsol single point of a bulk crystal, in VASP (6 atoms): 148 s on 16 vCPUs (AMD EPYC).", "RPBE bands of a wire, in VASP (24 atoms): 1,386 s on 32 vCPUs (AMD EPYC).", "RPBE single point of a wire, in VASP (24 atoms): 277 s on 32 vCPUs (AMD EPYC).", "RPBE single point of a bulk crystal, in VASP (6 atoms): 197 s on 16 vCPUs (AMD EPYC)."]}